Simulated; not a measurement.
{"formula": "La6YAl", "space_group": "P4/mmm", "property": "orbital make-up of the electronic states", "method": {"name": "r²SCAN, with Löwdin's projections of the states", "program": "our DFT code", "known_error": "In our tests on 61 crystals, our DFT code and VASP agreed within 0.05 eV on a centre and 1 point on a share nine times in ten, but another choice of orbitals often changes a share by 10 to 60% of itself, and typically moves a centre by 0.1 eV, or by 0.3 for an early metal's d and 0.7 for a metal's p."}, "notes": ["Our DFT code projects the states on free atoms' orbitals, made orthogonal by Löwdin's method, and our own script averages over energy, so counts and shares are approximate.", "A shell's centre is the mean energy of the middle 80% of its filled states, over all its element's atoms, and its marks are the means around their 10% and 90% points. Its count includes its share of the bonds, so a formally empty shell has one too.", "Energies are from the Fermi level, and states are counted down to −12 eV, or −17 for La 5d, Y 4d and Al 3p. A shell may have gaps between its marks, so its centre is a mean and needn't be a level. Weight in a distant band can pull a mark far out, and the centre too.", "Densities of states are of both spins, and are converged to about 5%, except beside narrow peaks and in dips. Those at the Fermi level are averaged over about 0.1 eV, so beside a steep edge they take in its tail.", "The rest of the states lies in shells that aren't named, such as most elements' outer s, or in no orbital, as between the atoms. Most metals' empty p shells aren't projected on, so their neighbours' counts and shares take in part of that weight.", "The d shells of La and Y are wide enough to take in part of the neighbours' states, so their weight in the filled states and at the Fermi level can be too high.", "The f shell of La is empty in the free atom, so its count is mixed in from other states, and its weight in the filled states and at the Fermi level depends much on the projection."], "structure": {"cell": {"a": 5.065, "c": 10.508}, "sites": [["La", "1a", 0, 0, 0], ["La", "1b", 0, 0, 0.5], ["La", "4i", 0, 0.5, 0.2635], ["Y", "1c", 0.5, 0.5, 0], ["Al", "1d", 0.5, 0.5, 0.5]], "relaxed_in": "r²SCAN", "starting_structure": "a calculated one from the Alexandria database"}, "values": {"filled_shells": {"La 5d": {"electrons_per_atom": 2.3, "centre_eV": -0.96, "lower_mark_eV": -2.4, "upper_mark_eV": -0.2}, "La 4f": {"electrons_per_atom": 0.1, "centre_eV": -0.63, "lower_mark_eV": -1.6, "upper_mark_eV": -0.1}, "Y 4d": {"electrons_per_atom": 1.8, "centre_eV": -0.77, "lower_mark_eV": -1.5, "upper_mark_eV": -0.2}, "Al 3p": {"electrons_per_atom": 2.0, "centre_eV": -1.22, "lower_mark_eV": -2.0, "upper_mark_eV": -0.4}}, "states_at_the_fermi_level_per_eV_per_atom": 1.23, "mean_states_per_eV_per_atom_in_ranges_from_the_fermi_level": {"−1.5 to 0 eV": 1.4, "−0.3 to 0 eV": 1.23, "0 to 0.3 eV": 1.26, "0 to 1.5 eV": 1.57}, "shares_at_the_fermi_level_percent": {"La 5d": 69, "Y 4d": 11, "La 4f": 7, "Al 3p": 4, "the rest": 8}, "states_at_the_fermi_level_per_eV_per_atom_of_its_element": {"La 5d": 1.14, "La 4f": 0.12, "Y 4d": 1.1, "Al 3p": 0.42}}, "ground_state": {"method": "r²SCAN", "program": "our DFT code", "energy_above_hull_meV_per_atom": 59, "magnetic_order": "none"}, "notes_on_the_results": {"notes": ["Within 1.5 eV of the Fermi level the density of states, per eV and atom and averaged over about 0.1 eV, is highest (1.88) at +1.20 eV. Within 1.5 eV of the Fermi level it is lowest (1.08) at the lower end of that range."]}, "run_times": {"this_property": ["Our DFT code, r²SCAN single point with density of states (8 atoms, 196 k-points, 1,183-point k-mesh for the density of states): 17 s on 16 vCPUs (AMD EPYC)."]}}